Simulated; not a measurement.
{"molecule": "TaCl4(OSiH3)", "what": "The cross section and rate for the ionisation of tetrachloro(siloxo)tantalum by electrons, with its polarisability, in the gas", "formula": "H3Cl4OSiTa", "ligands": {"OSiH3": "siloxo"}, "about": "Each species is calculated as one molecule in vacuum, in its lowest form found. Molecules are chosen to fill series, and some have never been made.", "series": ["The ions of TaCl4X, in the gas"], "method": {"structure": "The lowest form found of the neutral, a singlet, from starts that the learned potential OrbMol-v2 proposed. It was relaxed in ωB97X-D3(BJ), in PySCF.", "cross_section": "The binary-encounter-Bethe (BEB) model of Kim and Rudd (Phys. Rev. A 50, 3954), a formula with no fitted constant, on the binding and kinetic energies of Hartree–Fock orbitals from PySCF 2.15.1. Those are in def2-TZVP. The level with the largest share (81%) of the orbital that ωB97X-D3(BJ)'s ion lacks is moved to ωB97M-V's vertical ionisation energy, as is any that lies above that, and the others keep Hartree–Fock's energies, which are often too deep. The rates depend strongly on those levels, so they're rougher than the peak. It's the total over all the ions that a collision gives, but leaves out excitation followed by autoionisation. Orbitals of like energies are listed together. Atoms beyond Ne have that basis uncontracted, and SBKJC core potentials, after Huo and Kim (Chem. Phys. Lett. 319, 576). Ionisation from those cores is left out.", "on_G₀W₀'s_levels": "The same sum, on ωB97X-D3(BJ)'s orbitals in that basis, with their binding energies from PySCF's G₀W₀ (density-fitted, by analytic continuation), and with no level moved. Each estimates a band of the photoelectron spectrum, without spin–orbit coupling, though beyond about 20 eV a real band often breaks up into satellites. Levels that DFT puts deeper than 40 eV only keep DFT's energies, and are marked so. A level's make-up is Löwdin's, in the free atoms' orbitals.", "dipole_and_polarisability": "ωB97M-V without its VV10 term, in PySCF, with all electrons in x2c-TZVPPall and diffuse functions. The polarisability is the electronic part alone, from the dipole in small static fields."}, "checks_against_measurements": ["On 1 measured peak cross section of a transition metal's compound, BEB on Hartree–Fock's levels is off by 0.30 Å² (2.0%), but that is too few to judge. BEB on G₀W₀'s levels is off by 9.7%.", "The rates, and the cross sections away from the peak, aren't checked.", "On 23 measured first photoelectron bands of transition metals' compounds (mostly closed shells), G₀W₀ is off by a mean of 0.25 eV (2.6%) and at most 0.7 eV, which passes the limit of 5% that was set beforehand. Their deeper levels aren't checked.", "On 16 measured polarisabilities (of hydrides, halides, three metallocenes and OsO4), ωB97M-V is off by a mean of 0.31 Å³ (3.6%), which passes the limit of 6% that was set beforehand, as do its trends. It had no case like this one, so this counts as unchecked."], "vertical_ionisation_energy_eV": {"ωB97M-V": 11.01, "PBE0-D3(BJ)": 10.5, "r²SCAN-D4": 10.2, "B2GP-PLYP-D3(BJ)": 10.93, "CCSD(T)": 10.94}, "Hartree–Fock_orbitals_[binding_eV,kinetic_eV,electrons]": [[12.0, 25.7, 2, "moved to the ionisation energy"], [12.4, 25.3, 4], [12.6, 24.0, 2], [12.8, 30.4, 2], [13.3, 26.1, 2], [13.7, 20.5, 4], [14.1, 21.2, 2], [14.4, 23.0, 2], [14.9, 26.1, 2], [15.0, 20.9, 2], [15.5, 27.1, 2], [16.0, 23.7, 2], [17.2, 44.0, 4], [17.7, 36.5, 2], [21.5, 34.4, 2], [29.4, 15.8, 4], [30.1, 15.5, 4], [37.0, 75.1, 2], [53.8, 46.6, 6], [92.8, 36.2, 2], [561.1, 794.4, 2]], "BEB_cross_section_Å²": {"12 eV": 0.116, "15 eV": 1.74, "20 eV": 6.65, "30 eV": 13.5, "50 eV": 19.1, "70 eV": 20.2, "100 eV": 19.7, "200 eV": 15.5, "500 eV": 9.05, "1000 eV": 5.47}, "its_peak": {"eV": 74, "Å²": 20.3}, "BEB_rate_coefficient_for_Maxwellian_electrons_m³_per_s": {"kT = 2 eV": {"value": 2.4e-16, "with_the_methods'_highest_and_lowest_ionisation_energies": [2.4e-16, 2.9e-16]}, "kT = 3 eV": {"value": 2.7e-15, "with_the_methods'_highest_and_lowest_ionisation_energies": [2.7e-15, 3e-15]}, "kT = 5 eV": {"value": 2.2e-14, "with_the_methods'_highest_and_lowest_ionisation_energies": [2.2e-14, 2.3e-14]}, "kT = 10 eV": {"value": 1.3e-13, "with_the_methods'_highest_and_lowest_ionisation_energies": [1.3e-13, 1.3e-13]}}, "on_G₀W₀'s_levels": {"G₀W₀_levels_[binding_eV,kinetic_eV,electrons,make-up]": [[11.1, 26.1, 2, "99% Cl 3p"], [11.5, 25.9, 4, "96% Cl 3p"], [11.6, 24.7, 2, "94% Cl 3p"], [11.7, 32.7, 2, "77% Cl 3p"], [12.3, 28.8, 2, "62% Cl 3p"], [12.9, 22.2, 6, "53% Cl 3p, 24% H 1s"], [13.2, 22.5, 2, "80% Cl 3p"], [13.7, 21.3, 2, "74% Cl 3p, 25% Ta 5d"], [13.7, 25.6, 2, "68% Cl 3p"], [14.1, 27.7, 2, "69% Cl 3p, 24% Ta 5d"], [14.5, 23.9, 2, "78% Cl 3p"], [15.2, 42.3, 4, "58% O 2p"], [16.1, 38.7, 2, "40% O 2p, 25% H 1s"], [19.4, 30.9, 2, "37% O 2p, 31% Si 3s"], [24.5, 15.9, 4, "90% Cl 3s"], [25.2, 15.6, 4, "88% Cl 3s"], [31.0, 75.7, 2, "76% O 2s"], [48.4, 46.5, 6, "97% Ta 5p", "DFT's"], [82.8, 36.6, 2, "98% Ta 5s", "DFT's"], [524.7, 793.8, 2, "100% O 1s", "DFT's"]], "BEB_cross_section_Å²": {"12 eV": 0.28, "15 eV": 3.04, "20 eV": 8.94, "30 eV": 16.7, "50 eV": 22.5, "70 eV": 23.5, "100 eV": 22.6, "200 eV": 17.6, "500 eV": 10.1, "1000 eV": 6.1}, "its_peak": {"eV": 70, "Å²": 23.5}, "BEB_rate_coefficient_for_Maxwellian_electrons_m³_per_s": {"kT = 2 eV": 4e-16, "kT = 3 eV": 4.1e-15, "kT = 5 eV": 3e-14, "kT = 10 eV": 1.6e-13}, "agreement": "Its first level, at 11.06 eV, is within 1% of ωB97M-V's vertical ionisation energy. Its peak is 16% above that on Hartree–Fock's levels, and its rate at kT = 3 eV is 49% above theirs."}, "in_ωB97M-V": {"dipole_moment_D": 2.68, "mean_polarisability_Å³": 19.4}, "atoms_in_ωB97X-D3(BJ)_Å": "Ta 0.000 0.000 0.000; Cl 2.084 -0.944 0.001; Cl -0.733 -1.734 -1.382; Cl -1.688 -0.506 1.458; Cl 0.758 1.630 1.472; Si -0.882 1.734 -2.817; O -0.364 1.232 -1.309; H -1.065 0.530 -3.652; H 0.164 2.621 -3.365; H -2.153 2.461 -2.627", "run_times": ["ωB97X-D3(BJ) relaxations of a neutral species, with its vibrations, and its single points in four functionals and with spin–orbit coupling, and its ions at that structure, its Hartree–Fock orbitals and its dipole in small fields, in PySCF (10 atoms): 1,470 s on 8 vCPUs (AMD EPYC).", "ωB97X-D3(BJ) single points of a neutral and its cation, with the neutral's Hartree–Fock orbitals and G0W0 levels, in PySCF (10 atoms): 170 s on 8 vCPUs (AMD EPYC)."]}